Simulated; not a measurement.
{"formula": "RbGe", "space_group": "I4_1/acd", "property": "effective masses", "method": {"name": "r²SCAN without spin–orbit coupling or phonons, as the bare bands' conductivity masses, averaged over each edge's carriers at 300 K", "program": "The DFT code and BoltzTraP2 26.3.1", "known_error": "In our tests against HSE06 with spin–orbit coupling, r²SCAN's mean masses were 8% off for the electrons of 12 semiconductors and 13% off for the holes of nine, which were mostly too light."}, "notes": ["A carrier's mass is the harmonic mean over directions.", "The distance to the next band is the least at one k-point, among the states within 0.1 eV of the edge.", "A density-of-states mass gives the effective density of states at 300 K, and can lie under the conductivity mass where a band isn't parabolic.", "Coordinates of k are in the reciprocal axes of the conventional cell.", "The remaining notes are on the crystal's structure and ground state.", "A real form can lie above another if it is made at high pressure or temperature. DFT can also misrank two forms, as r²SCAN puts rutile above anatase, and hcp Co above bcc.", "The gap in r²SCAN is typically 20 to 30% too narrow, by our tests."], "caution": "The crystal's structure or ground state is in some doubt; see the notes after the results.", "values": {"electron_mass_mₑ": 0.43, "electron_masses_by_direction_mₑ": {"in the ab plane": 0.4, "along c": 0.51}, "electron_density_of_states_mass_mₑ": 1.1, "effective_density_of_conduction_states_at_300_K_per_cm3": 2.7e+19, "conduction_bottom_at": "near k = (0.48, 0.48, 0)", "distance_to_the_next_conduction_band_eV": 0.0, "hole_mass_mₑ": 1.1, "hole_masses_by_direction_mₑ": {"in the ab plane": 1.1, "along c": 1.1}, "hole_density_of_states_mass_mₑ": 0.96, "effective_density_of_valence_states_at_300_K_per_cm3": 2.3e+19, "valence_top_at": "Γ", "distance_to_the_next_valence_band_eV": 0.12}, "structure": {"origin_choice": 2, "cell": {"a": 11.1, "c": 18.075}, "sites": [["Rb", "16e", 0.143, 0, 0.25], ["Rb", "16f", 0.1208, 0.3708, 0.125], ["Ge", "32g", 0.0611, 0.1513, 0.425]], "relaxed_in": "r²SCAN", "starting_structure": "a calculated one from the Materials Project"}, "ground_state": {"method": "r²SCAN", "program": "dft", "energy_above_hull_meV_per_atom": 10, "magnetic_order": "none"}, "notes_on_the_results": {"notes": ["The remaining notes are on the crystal's structure and ground state.", "The crystal lies 10 meV per atom above another structure of this formula, a measured one (COD 8102918) in space group P-43n."]}, "run_times": {"this_property": ["r²SCAN single point with band energies, 6 runs (32 atoms, 2×2×2 k-mesh): from 9 s (bands at 12 k-points) to 6.2 min (bands at 320 k-points) on 16 vCPUs, summing to 18 min.", "r²SCAN single point with band energies (32 atoms, 2×2×2 k-mesh, bands at 1 k-point): 22 s on 4 vCPUs (Intel Xeon).", "BoltzTraP2, band interpolation and Boltzmann transport (32 atoms, 10 bands, 475 irreducible k-points): 6 s on 4 vCPUs (AMD EPYC).", "Together these used 4.9 vCPU-hours."]}}